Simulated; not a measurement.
{"formula": "NdP3O9·3H2O", "space_group": "P-6", "property": "lattice thermal conductivity", "of": {"temperature_K": 300}, "method": {"name": "harmonic phonons by finite displacements in r²SCAN", "program": "Our DFT code for the forces and phonopy 4.13 for the interpolation, with our own scripts for the force constants and sums", "known_error": "In our tests of r²SCAN, 11 of 136 crystals with a measured structure had an imaginary mode, and in 7 crystals whose lowest mode was at 20i to 73i cm⁻¹, VASP's lay within 9 cm⁻¹ of it."}, "notes": ["Our tests of these vibrations against measurement had no crystal with a partly filled 4f shell in the core.", "The remaining notes are on the crystal's structure and ground state.", "Nd is calculated as trivalent, with its 4f electrons held in the core, so their moment and levels are left out. Its PAW file is pslibrary's, regenerated with an added f projector that was set by agreement with VASP.", "The gap in r²SCAN is usually too narrow, but the 4f levels that are left out, above all Pr's and Tb's, can really lie inside a wide gap, and make the real one narrower still."], "caution": "Some of these results are doubtful; see the notes after them.", "structure": {"cell": {"a": 6.657, "c": 6.105}, "sites": [["Nd", "1a", 0, 0, 0], ["H", "6l", 0.0402, 0.4909, 0.1249], ["P", "3k", 0.3848, 0.2772, 0.5], ["O", "3j", 0.0324, 0.3977, 0], ["O", "3k", 0.4764, 0.0964, 0.5], ["O", "6l", 0.2653, 0.2595, 0.2894]], "relaxed_in": "r²SCAN", "starting_structure": "a calculated one from the Materials Project"}, "values": {"conductivity_W_per_m_K": null}, "ground_state": {"method": "r²SCAN", "program": "our DFT code", "energy_above_hull_meV_per_atom": 32, "magnetic_order_without_4f_moments": "none"}, "notes_on_the_results": {"notes": ["No conductivity was calculated, since the Boltzmann equation needs every phonon to be real.", "There are imaginary modes at 1 of the 4 wavevectors that were calculated. The lowest calculated mode is 48i cm⁻¹ at M. It has 91% of its kinetic energy on O. H moves furthest. So the crystal would distort at 0 K, unless zero-point motion prevents it. Heat can make such a structure stable, which harmonic phonons can't show."]}, "run_times": {"this_property": ["Our DFT code, r²SCAN single point, 27 runs (22 atoms, 48 k-points): 18 to 35 s each on 4 vCPUs (AMD EPYC), summing to 11 min.", "Our DFT code, r²SCAN single point, 84 runs (44 atoms, 24 k-points): 13 to 20 s each on 16 vCPUs, summing to 22 min.", "Our DFT code, r²SCAN DFPT permittivity and Born charges with their ground state (22 atoms, 4×4×4 k-mesh): 66 s on 16 vCPUs (AMD EPYC).", "phonopy, phonon spectrum and thermal properties from given force constants (22 atoms): 19 s on 4 vCPUs (Intel Xeon).", "phonopy, phonon density of states from given force constants (22 atoms): 7 s on 4 vCPUs (Intel Xeon).", "Together these used 6.8 vCPU-hours."]}}